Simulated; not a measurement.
{"formula": "Mg2Rh4InSn", "space_group": "P4/mmm", "property": "orbital make-up of the electronic states", "method": {"name": "r²SCAN, with Löwdin's projections of the states", "program": "our DFT code", "known_error": "In our tests on 61 crystals, our DFT code and VASP agreed within 0.05 eV on a centre and 1 point on a share nine times in ten, but another choice of orbitals often changes a share by 10 to 60% of itself, and typically moves a centre by 0.1 eV, or by 0.3 for an early metal's d and 0.7 for a metal's p."}, "notes": ["Our DFT code projects the states on free atoms' orbitals, made orthogonal by Löwdin's method, and our own script averages over energy, so counts and shares are approximate.", "A shell's centre is the mean energy of the middle 80% of its filled states, over all its element's atoms, and its marks are the means around their 10% and 90% points. Its count includes its share of the bonds, so a formally empty shell has one too.", "Energies are from the Fermi level, and states are counted down to −12 eV, or −17 for In 5s, In 5p, Sn 5s and Sn 5p. A shell may have gaps between its marks, so its centre is a mean and needn't be a level. Weight in a distant band can pull a mark far out, and the centre too.", "Densities of states are of both spins, and are converged to about 5%, except beside narrow peaks and in dips. Those at the Fermi level are averaged over about 0.1 eV, so beside a steep edge they take in its tail.", "The rest of the states lies in shells that aren't named, such as most elements' outer s, or in no orbital, as between the atoms. Most metals' empty p shells aren't projected on, so their neighbours' counts and shares take in part of that weight.", "These states are calculated without spin–orbit coupling, which would split In 5p and Sn 5p."], "values": {"filled_shells": {"Rh 4d": {"electrons_per_atom": 8.7, "centre_eV": -2.37, "lower_mark_eV": -4.2, "upper_mark_eV": -1.1}, "In 5s": {"electrons_per_atom": 1.2, "centre_eV": -6.61, "lower_mark_eV": -7.6, "upper_mark_eV": -2.8}, "In 5p": {"electrons_per_atom": 2.4, "centre_eV": -3.49, "lower_mark_eV": -5.6, "upper_mark_eV": -1.1}, "Sn 5s": {"electrons_per_atom": 1.3, "centre_eV": -8.57, "lower_mark_eV": -9.6, "upper_mark_eV": -4.2}, "Sn 5p": {"electrons_per_atom": 2.8, "centre_eV": -4.13, "lower_mark_eV": -5.7, "upper_mark_eV": -1.5}}, "states_at_the_fermi_level_per_eV_per_atom": 0.19, "mean_states_per_eV_per_atom_in_ranges_from_the_fermi_level": {"−1.5 to 0 eV": 0.77, "−0.3 to 0 eV": 0.24, "0 to 0.3 eV": 0.15, "0 to 1.5 eV": 0.37}, "shares_at_the_fermi_level_percent": {"Rh 4d": 64, "Sn 5p": 10, "In 5p": 9, "In 5s": 2, "Sn 5s": 2, "the rest": 13}, "states_at_the_fermi_level_per_eV_per_atom_of_its_element": {"Rh 4d": 0.24, "In 5s": 0.032, "In 5p": 0.13, "Sn 5s": 0.025, "Sn 5p": 0.15}}, "structure": {"cell": {"a": 4.444, "c": 6.287}, "sites": [["Mg", "1a", 0, 0, 0], ["Mg", "1d", 0.5, 0.5, 0.5], ["Rh", "4i", 0, 0.5, 0.2461], ["In", "1b", 0, 0, 0.5], ["Sn", "1c", 0.5, 0.5, 0]], "relaxed_in": "r²SCAN", "starting_structure": "a calculated one from the Open Quantum Materials Database"}, "ground_state": {"method": "r²SCAN", "program": "our DFT code", "energy_above_hull_meV_per_atom": 0, "magnetic_order": "none"}, "notes_on_the_results": {"notes": ["Within 1.5 eV of the Fermi level the density of states, per eV and atom and averaged over about 0.1 eV, is highest (2.01) at the lower end of that range. Within 1.5 eV of the Fermi level it is lowest (0.15) at +0.10 eV."]}, "run_times": {"this_property": ["Our DFT code, r²SCAN single point with density of states (8 atoms, 384 k-points, 2,475-point k-mesh for the density of states): 13 s on 16 vCPUs (AMD EPYC)."]}}